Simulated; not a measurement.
{"formula": "GdYb3V4O16", "space_group": "C222", "property": "a calculation that gave no result", "of": {"calculation": "a Mössbauer calculation", "settings": {"element": "Gd"}}, "method": {"name": "a Mössbauer calculation, for the crystal as relaxed in r²SCAN", "program": "dft"}, "notes": ["The remaining notes are on the crystal's structure and ground state.", "r²SCAN binds trivalent Yb too weakly, by about 0.6 eV for each Yb atom beyond its usual error, and divalent YbCl₂ by 0.4, in our tests against measurement. It also puts Yb's filled 4f levels too high, which narrows the gap of a compound of divalent Yb or closes it.", "Beside the open 4f shell of trivalent Ce, Eu or Yb, the gap in r²SCAN usually opens at the 4f levels, and was 4 to 8 times too narrow in our tests on five oxides.", "With spin–orbit coupling a gap in r²SCAN is usually too narrow, so it needn't be nearer the real one than the gap without.", "r²SCAN can choose the wrong magnetic order, or give one to a crystal that really has none."], "caution": "The crystal's structure or ground state is in some doubt; see the notes after the results.", "structure": {"cell": {"a": 6.256, "b": 10.004, "c": 10.03}, "sites": [["Gd", "2a", 0, 0, 0], ["Yb", "2c", 0.5, 0, 0.5], ["Yb", "4k", 0.25, 0.25, 0.2521], ["V", "2b", 0, 0.5, 0], ["V", "2d", 0, 0, 0.5], ["V", "4k", 0.25, 0.25, 0.7447], ["O", "8l", 0.0743, 0.1588, 0.8372], ["O", "8l", 0.0745, 0.3436, 0.6538], ["O", "8l", 0.1717, 0.406, 0.0933], ["O", "8l", 0.1744, 0.0927, 0.4072]], "relaxed_in": "r²SCAN", "starting_structure": "a guess, made by putting other elements into another crystal's structure, and relaxing or resizing it with learned potentials"}, "ground_state": {"method": "r²SCAN", "program": "dft", "energy_above_hull_meV_per_atom": 0, "magnetic_order": "ferromagnetic", "kind_of_order_is_decided_in_this_method": false}, "notes_on_the_results": {"notes": ["The electrons settled in another state when they were calculated again.", "The remaining notes are on the crystal's structure and ground state.", "The magnetic order is undecided, since the lowest states are too close to rank with confidence."]}, "run_times": {"this_calculation": ["r²SCAN single point with electric field gradients, 2 runs (24 atoms, 144 k-points, spin-polarised): 4.5 to 12 min each on 16 vCPUs (Intel Xeon)."]}}